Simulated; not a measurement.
{"formula": "RbLi2PuCl6", "space_group": "R-3", "property": "orbital make-up of the electronic states", "method": {"name": "r²SCAN+U (U = 1 eV on Pu), with Löwdin's projections of the states", "program": "dft", "known_error": "We haven't tested it with a U on an f shell, and without a U another choice of orbitals often changes a share by 10 to 60% of itself, and typically moves a centre by 0.1 eV, or by 0.3 for an early metal's d and 0.7 for a metal's p."}, "notes": ["The DFT code projects the states on free atoms' orbitals, made orthogonal by Löwdin's method, and our own script averages over energy, so counts and shares are approximate.", "A shell's centre is the mean energy of the middle 80% of its filled states, over all its element's atoms, and its marks are the means around their 10% and 90% points. Its count includes its share of the bonds, so a formally empty shell has one too.", "Energies are from the valence-band top, and states are counted down to −12 eV, or −17 for Rb 4p, Pu 6d and Cl 3p. A shell may have gaps between its marks, so its centre is a mean and needn't be a level. Weight in a distant band can pull a mark far out, and the centre too.", "The U lowers the filled states of the shell that it acts on and raises the empty ones, so these figures depend on its size.", "In reality the 5f states of Pu are much changed by spin–orbit coupling and by correlation, which are left out, so their figures are only a rough guide.", "The shares of the highest filled and the lowest empty state are means over any states that are degenerate with them. Those within 0.3 eV can differ, since a flatter band nearby can outweigh that state.", "The rest of the states lies in shells that aren't named, such as most elements' outer s, or in no orbital, as between the atoms. Most metals' empty p shells aren't projected on, so their neighbours' counts and shares take in part of that weight.", "The d shell of Pu is wide enough to take in part of the neighbours' states, so its weight in the filled states can be too high.", "These states are calculated without spin–orbit coupling, which would split Rb 4p.", "The remaining notes are on the crystal's structure and ground state.", "With spin–orbit coupling a gap in r²SCAN+U is usually too narrow, so it needn't be nearer the real one than the gap without.", "r²SCAN+U can choose the wrong magnetic order, or give one to a crystal that really has none."], "caution": "The crystal's structure or ground state is in some doubt; see the notes after the results.", "structure": {"cell": {"a": 6.685, "c": 23.569}, "sites": [["Rb", "3a", 0, 0, 0], ["Li", "6c", 0, 0, 0.1721], ["Pu", "3b", 0, 0, 0.5], ["Cl", "18f", 0.0008, 0.3477, 0.561]], "relaxed_in": "r²SCAN+U (U = 1 eV on Pu)", "starting_structure": "a calculated one from the Alexandria database"}, "values": {"filled_shells": {"Rb 4p": {"electrons_per_atom": 6.0, "centre_eV": -10.21, "lower_mark_eV": -10.2, "upper_mark_eV": -10.2}, "Pu 6d": {"electrons_per_atom": 1.8, "centre_eV": null, "lower_mark_eV": null, "upper_mark_eV": -2.7}, "Pu 5f": {"electrons_per_atom": 5.2, "centre_eV": -0.56, "lower_mark_eV": -2.4, "upper_mark_eV": 0.0}, "Cl 3p": {"electrons_per_atom": 5.6, "centre_eV": -2.8, "lower_mark_eV": -3.7, "upper_mark_eV": -2.1}}, "shares_within_0.3_eV_of_the_valence_band_top_percent": {"Pu 5f": 92, "Cl 3p": 7, "the rest": 1}, "shares_within_0.3_eV_of_the_conduction_band_bottom_percent": {"Pu 5f": 92, "Cl 3p": 6, "the rest": 2}, "shares_of_the_highest_filled_state_percent": {"Pu 5f": 98, "Cl 3p": 1, "the rest": 1}, "shares_of_the_lowest_empty_state_percent": {"Pu 5f": 93, "Cl 3p": 5, "the rest": 2}, "other_spins_edge_below_the_valence_band_top_eV": 1.95, "other_spins_edge_above_the_conduction_band_bottom_eV": 1.67, "top_and_bottom_have_opposite_spins": false}, "ground_state": {"method": "r²SCAN+U", "program": "dft", "energy_above_hull_meV_per_atom": 34, "magnetic_order": "ferromagnetic", "kind_of_order_is_decided_in_this_method": false}, "notes_on_the_results": {"notes": ["Part of Pu 6d lies far down, among the s bands, which pull its lower mark down to −15.0 eV, and can pull its centre too, which comes out at −6.08 eV, so neither is given as a value.", "The highest energy at which Rb 4p holds most of the states is −10.15 eV, and the next band begins 6.05 eV above that.", "The remaining notes are on the crystal's structure and ground state.", "The ground state's moments on plutonium are the spins alone, without the orbital moments that spin–orbit coupling brings. The real moments on plutonium, and their order, may be quite different, or they may vanish.", "The magnetic order is undecided, since the lowest states are too close to rank with confidence.", "An order of the f orbitals strains the crystal by up to 0.5% and shifts atoms by up to 0.01 Å, which is averaged out in the structure that is given.", "The electrons with a U may settle in several states, and this is the lowest that a search found in this cell."]}, "run_times": {"this_property": ["r²SCAN+U single point with density of states (10 atoms, 100 k-points, 770-point k-mesh for the density of states, spin-polarised): 3.3 min on 16 vCPUs (Intel Xeon)."]}}